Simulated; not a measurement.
{"formula": "Sr2RuO4", "space_group": "I4/mmm", "property": "dilute substitutional solute", "of": {"solute": "Si"}, "method": {"name": "r²SCAN supercell, relaxed in a fixed cell and corrected for its strain", "program": "dft", "known_error": "In pure non-magnetic metals, plain r²SCAN missed 22 measured heats of solution by 0.13 eV on average and up to 0.5, 32 changes of volume by 0.6 Å³ and up to 3.8, with transition metals' the worst, and 18 bindings with a vacancy by 0.07 eV and up to 0.2, and all three heats at saturation were 0.3 to 0.7 eV too high; no compound was checked; no magnet was checked in this functional."}, "notes": ["One atom of Si took the place of one of Ru or Sr or O in a ferromagnetic supercell of 63 atoms that repeats every 10.4 Å, and the atoms were relaxed in the fixed cell. Each of four unlike sites was calculated.", "An element's sites are numbered in the order in which the structure lists them.", "The remaining notes are on the crystal's structure and ground state.", "Without a U, r²SCAN can turn an insulating oxide or halide with moments into a metal.", "r²SCAN can give a metal moments that are too large, or that the real one lacks, and can choose the wrong order."], "caution": "The crystal's structure or ground state is in some doubt; see the notes after the results.", "structure": {"cell": {"a": 3.89, "c": 12.692}, "sites": [["Sr", "4e", 0, 0, 0.3538], ["Ru", "2a", 0, 0, 0], ["O", "4c", 0, 0.5, 0], ["O", "4e", 0, 0, 0.1618]], "relaxed_in": "r²SCAN", "starting_structure": "a measured one from the Crystallography Open Database"}, "values": {"replaces": "Ru", "heat_of_solution_from_its_element_eV": -5.65, "chemical_potential_of_the_replaced_atom_for_that_heat_from_its_element_eV": -0.86, "heat_of_solution_at_saturation_eV": 1.81, "change_of_volume_Å3_per_solute_atom": -10.6}, "ground_state": {"method": "r²SCAN", "program": "dft", "energy_above_hull_meV_per_atom": 0, "magnetic_order": "ferromagnetic", "kind_of_order_is_decided_in_this_method": false}, "notes_on_the_results": {"notes": ["Its heat of solution on Ru is −5.65 eV, counted from Si (space group Fd-3m), so dissolving it gives off heat. That is for the growth of the host that favours the solute most, with a chemical potential, counted from the element at 0 K, of −0.86 eV for Ru, in equilibrium with solid Sr₄RuO₆ from Alexandria and solid Sr₄Ru₂O₉ from the Materials Project. The heat would be 0.33 eV on Sr, 4.89 eV on O1 and 5.20 eV on O2, in the growth that favours each. So those differences needn't be site preferences. The Si prefers the site of Ru to that of Sr by 6.17 eV where the host is grown poorest in Ru, the site of Ru to that of Sr by 5.61 eV where it is poorest in Sr, and the site of Ru to that of Sr by 5.74 eV where it is poorest in O. At saturation the heat on Ru is 1.81 eV, with chemical potentials, counted from the elements at 0 K, of −6.60 eV for Si and 0.00 eV for Ru, in equilibrium with solid Sr₂SiO₄ from the Materials Project. The higher the heat at saturation, the less dissolves.", "With the Si on Ru, relaxing moves the nearest atoms: 6 O by 0.10 to 0.25 Å inwards. The Si stays on the site, and as nearest neighbours has 6 O at 1.81 to 1.85 Å. By the cell's stress and the host's bulk modulus, each atom of Si would shrink the crystal by 10.6 Å³, or 77% of a mean atom's volume. For the fixed cell's strain, 0.04 eV has been taken off its energy there. For a large misfit, larger cells changed the heats by up to 0.2 eV in our three tests, and may change them by more. The Si has next to no moment. It changes the crystal's net moment by −2.00 μB.", "On Sr the Si would change the volume by +1.2 Å³, ends 0.74 Å off the site, and has 2 O at 1.68 to 1.71 Å. On O1 it would change the volume by +21.5 Å³, and has 2 Ru at 2.01 Å. On O2 it would change the volume by +16.8 Å³, and has 1 Ru at 2.10 Å and 1 Sr at 2.71 Å.", "No site between the atoms was calculated. Each cell was relaxed again after the Si had been pushed 0.3 Å off its place, so that no symmetry could hold it. That lowered the cell's energy by 0.79 eV for the lone Si on Sr and 0.07 eV for the lone Si on O1, and the results above are for those forms. A lower form may still have been missed. Zero-point motion and the entropy of vibrations are left out.", "The remaining notes are on the crystal's structure and ground state.", "The magnetic order is undecided, since the lowest states are too close to rank with confidence.", "The Ru ions lie on a symmetry axis and, by a rough count from the net moment, may have their d level partly filled, and no run started from a Jahn–Teller distortion that alternates from ion to ion. So r²SCAN could have missed a gap that needs such a distortion, or an order of the orbitals or charges.", "The ground state leaves out spin–orbit coupling, which is strong on Ru, and can change or remove the moments, and with them the order and any gap."]}, "run_times": {"this_property": ["Choice of a supercell: 3 s on 16 vCPUs (AMD EPYC).", "r²SCAN single point, 9 runs (spin-polarised): from 10 s (7 atoms, 1,728 k-points) to 9.4 min (63 atoms, 192 k-points) on 16 vCPUs (AMD EPYC), summing to 28 min.", "r²SCAN relaxation in a fixed cell, 14 runs (63 atoms, 3×3×3 k-mesh, spin-polarised): from 30 s (5 steps) to 3.5 min (9 steps) on 16 vCPUs (AMD EPYC), summing to 25 min.", "Together these used 14 vCPU-hours.", "Its runs, timed or not, include those on the perfect crystal, but not any shared ones behind its elements' energies and its competing phases."]}}